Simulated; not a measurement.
{"material": "amorphous SiO₂/largely crystalline HfO₂ with an oxide layer of 75% Ca and 25% Ra", "family": "dipole layers between amorphous silica and largely crystalline hafnia", "design": {"dopant": "Ca", "codopant": "Ra", "share": 25}, "added_cations_1e14_per_cm2": {"Ca": 5.44, "Ra": 1.81}, "method": "Learned potentials made this structure. NEP89 quenched the two films, and PET-MAD relaxed them, and then, with every mass set to 25 u, melted the middle of the stack at 5000 K, held it at 3200 K for 4.5 ps, cooled it to 1400 K in 9 ps and then to 100 K, and relaxed it. r²SCAN at 500 eV (PAW, Γ point, dipole correction) then relaxed it for up to 12 steps, towards 0.12 eV/Å. Atoms tagged 0 stayed where the potentials put them, and those tagged 2 moved as one body. The undoped stacks' and crystalline oxides' values were calculated beforehand in the DFT code, with the same PAW files. A threshold shift is the vacuum step of a blank, which is the same stack with a layer of HfO₂, less this stack's.", "check_against_measurements": "This method missed its check: for six elements, differences between mean shifts were 0.32 V off, where 0.25 was allowed and predicting no change gives 0.44. That supports a large change's direction, and not its size. The other quantities are unchecked. No measured shift was compared for Ca. No measured shift was compared for Ra.", "limits": "There is no silicon channel, gate metal or fixed charge, and the layer was put at the interface by hand. The potentials have no explicit long-range electrostatics. PET-MAD's energies favour large dipoles more than r²SCAN's do, so it probably exaggerates differences between layers. The slab's free faces can set its gap. The melt's height is fixed by an assumed volume for each oxide, which the added thickness mostly repeats.", "note": "This is one small glass. Its step scatters from glass to glass by 0.6 to 1.2 V, depending on the layer, so only the mean of many is a prediction. A state's shares are as the DFT code divides it among the atoms, and another division would give other shares.", "zero_of_the_shifts": "The blank only adds HfO₂ to HfO₂, which should shift nothing, yet its vacuum step lies 0.26 ± 0.05 V from that of the stack with no layer, for an unknown cause. So the zero of these shifts is unsure by about that much, and those from the blank were mostly more negative than the measured ones.", "threshold_shift_of_all_cells_V": {"mean": -1.107, "standard_error": 0.083, "cells": 127, "mean_from_the_stack_with_no_layer": -0.846}, "r2SCAN": {"vacuum_step_hafnia_less_silica_eV": -0.436, "slab_gap_eV": 3.547, "highest_filled_state_shares": {"O": 0.96, "Si": 0.0, "Hf": 0.03, "Ca": 0.0, "Ra": 0.0}, "lowest_empty_state_shares": {"O": 0.55, "Si": 0.41, "Hf": 0.0, "Ca": 0.03, "Ra": 0.0}, "threshold_shift_V": -1.083, "largest_force_left_eV_per_angstrom": 0.051, "dopants": {"Ca": {"effective_coordination_number": 4.4, "oxygen_bond_angstrom": 2.303, "share_of_its_oxygens_on_Si": 0.57, "share_of_its_oxygens_on_Hf": 0.52}, "Ra": {"effective_coordination_number": 6.23, "oxygen_bond_angstrom": 2.809, "share_of_its_oxygens_on_Si": 0.38, "share_of_its_oxygens_on_Hf": 0.85}}, "Si_O_Si_bridges": 42, "oxygens_on_one_Si": 12, "O_O_bonds": 0}, "structure_from_the_learned_potentials": {"cell_angstrom": [10.5, 10.5, 29.0], "elements": "O Si O Si O O O Si O O Si Si O O Si Si O Si O Si O O O O O O Si O O Si Si O Si O O O O O O O O O Si O Si Si Si Si O O O O O O O O Si Si O O O O Si Si O O Si O O O O Si O O Hf O Hf O O O O O O O Hf Hf O Hf O O O O O O O O O O O Hf O Hf O O O Hf Hf O Hf O Hf O O O O Hf O O O O O Hf Hf Hf O Hf O Hf O O O O O Hf Hf O Hf Hf Hf O Hf O Hf O O Ca Ca O O O Ra Ca O Ca O Ca O Ca O Ra", "tags": "1001101011100111000101100011100111001000000110010111100010001011001111101211211111111112221221112222222121112221222121212221111122212112222111221111111111111111", "positions_angstrom": [[5.96, 8.609, 13.313], [8.084, 5.656, 6.609], [2.458, 1.23, 7.806], [10.243, 1.242, 12.022], [4.057, 5.831, 9.797], [4.621, 7.228, 5.514], [2.477, 2.852, 9.887], [8.967, 0.831, 7.194], [4.127, 6.61, 12.259], [6.066, 7.785, 10.318], [2.03, 2.994, 11.424], [7.81, 8.662, 6.811], [7.625, 8.585, 8.444], [7.18, 3.945, 11.964], [3.827, 5.374, 11.302], [6.502, 9.152, 9.706], [8.011, 5.58, 8.238], [2.859, 3.557, 5.776], [8.404, 7.239, 6.282], [7.838, 5.391, 12.241], [5.014, 1.647, 7.252], [9.275, 8.392, 10.093], [9.139, 3.054, 14.918], [6.356, 9.006, 6.179], [0.539, 3.223, 7.974], [4.599, 8.04, 7.978], [5.738, 3.297, 12.478], [8.495, 5.986, 10.833], [6.667, 6.22, 12.907], [5.016, 5.669, 5.928], [3.93, 6.607, 8.404], [7.142, 10.2, 10.855], [1.265, 7.388, 9.299], [2.375, 4.661, 11.715], [9.648, 1.973, 6.245], [4.716, 5.544, 7.506], [0.044, 0.004, 10.937], [10.43, 6.488, 8.962], [6.643, 5.344, 5.844], [5.637, 10.237, 8.768], [2.336, 6.854, 8.162], [2.965, 3.714, 7.388], [6.07, 1.26, 8.399], [6.029, 1.705, 12.395], [5.364, 7.116, 13.244], [10.417, 3.417, 6.455], [4.815, 8.59, 6.448], [7.301, 0.69, 12.132], [9.85, 0.458, 8.488], [8.669, 1.548, 11.934], [6.332, 9.705, 15.751], [0.455, 2.635, 11.482], [1.586, 7.255, 10.873], [3.967, 4.629, 5.182], [7.546, 1.38, 7.752], [0.984, 8.976, 9.054], [7.073, 9.137, 14.401], [3.644, 0.997, 6.664], [3.87, 9.921, 6.233], [9.304, 4.615, 6.225], [4.821, 4.084, 11.328], [1.226, 3.705, 5.473], [8.882, 6.837, 9.441], [9.81, 4.419, 14.568], [8.76, 9.914, 6.406], [3.258, 1.998, 5.417], [10.159, 9.74, 9.552], [8.325, 8.172, 14.763], [6.025, 2.361, 9.534], [9.071, 5.246, 13.268], [7.594, 10.468, 13.577], [2.073, 2.758, 8.34], [2.805, 9.117, 13.884], [3.266, 9.125, 21.997], [10.301, 1.865, 19.636], [8.292, 8.291, 20.113], [1.514, 8.011, 22.282], [3.239, 3.774, 18.286], [6.348, 0.2, 18.425], [1.547, 2.493, 20.259], [3.874, 8.244, 16.588], [6.471, 7.39, 17.685], [5.072, 2.744, 20.219], [1.233, 8.439, 19.864], [2.532, 8.294, 18.325], [3.352, 4.955, 19.813], [6.797, 3.248, 17.68], [10.264, 0.098, 23.385], [8.513, 4.195, 23.811], [5.012, 4.195, 23.818], [2.669, 5.437, 15.458], [8.516, 1.39, 23.76], [1.516, 9.449, 23.809], [2.584, 2.612, 15.55], [8.078, 5.328, 19.733], [5.482, 5.313, 19.586], [10.263, 9.125, 21.996], [8.513, 9.447, 23.811], [5.014, 6.638, 23.761], [3.265, 5.345, 23.387], [10.261, 1.348, 21.8], [3.266, 0.094, 23.388], [1.511, 6.639, 23.754], [8.422, 2.658, 20.23], [1.51, 1.391, 23.757], [5.439, 9.111, 17.492], [10.108, 5.43, 19.521], [1.458, 5.301, 20.094], [6.764, 0.096, 23.387], [3.266, 3.875, 21.996], [8.512, 2.76, 22.285], [10.053, 6.885, 18.208], [6.76, 3.876, 21.998], [3.266, 1.348, 21.805], [5.014, 9.446, 23.814], [2.853, 3.898, 14.206], [6.759, 6.599, 21.805], [3.4, 6.604, 18.684], [6.762, 9.127, 21.995], [8.856, 0.181, 19.697], [10.264, 6.598, 21.801], [8.513, 8.011, 22.285], [6.762, 5.344, 23.389], [9.987, 9.105, 18.949], [5.59, 8.533, 19.999], [9.933, 7.539, 15.961], [4.971, 3.741, 13.838], [2.715, 7.564, 15.092], [1.517, 4.197, 23.811], [3.265, 6.598, 21.803], [5.017, 1.389, 23.763], [1.361, 8.087, 16.625], [8.515, 6.636, 23.755], [6.775, 3.635, 19.543], [6.754, 6.888, 19.576], [10.265, 3.873, 21.996], [5.014, 8.008, 22.286], [1.516, 2.76, 22.284], [10.265, 5.345, 23.384], [4.691, 6.807, 14.646], [7.019, 10.215, 20.161], [10.257, 3.652, 18.526], [5.013, 2.758, 22.288], [6.762, 1.35, 21.803], [9.896, 5.483, 15.799], [2.427, 0.734, 14.336], [1.428, 4.074, 17.009], [0.818, 4.258, 13.898], [0.565, 0.389, 18.554], [3.716, 9.887, 18.473], [5.233, 5.098, 16.617], [1.088, 8.989, 12.517], [9.347, 9.148, 17.097], [3.335, 1.482, 19.345], [0.682, 7.421, 14.172], [6.181, 4.43, 9.361], [0.427, 0.612, 13.322], [0.522, 5.935, 12.348], [2.799, 2.321, 12.647], [8.189, 1.305, 16.407]]}, "structure_after_r2SCAN": {"cell_angstrom": [10.5, 10.5, 29.0], "elements": "O Si O Si O O O Si O O Si Si O O Si Si O Si O Si O O O O O O Si O O Si Si O Si O O O O O O O O O Si O Si Si Si Si O O O O O O O O Si Si O O O O Si Si O O Si O O O O Si O O Hf O Hf O O O O O O O Hf Hf O Hf O O O O O O O O O O O Hf O Hf O O O Hf Hf O Hf O Hf O O O O Hf O O O O O Hf Hf Hf O Hf O Hf O O O O O Hf Hf O Hf Hf Hf O Hf O Hf O O Ca Ca O O O Ra Ca O Ca O Ca O Ca O Ra", "tags": "1001101011100111000101100011100111001000000110010111100010001011001111101211211111111112221221112222222121112221222121212221111122212112222111221111111111111111", "positions_angstrom": [[6.124, 8.678, 13.192], [8.084, 5.656, 6.609], [2.458, 1.23, 7.806], [10.296, 1.281, 11.992], [4.101, 5.834, 9.788], [4.621, 7.228, 5.514], [2.52, 2.876, 9.873], [8.967, 0.831, 7.194], [4.184, 6.663, 12.231], [6.046, 7.836, 10.341], [2.091, 3.019, 11.423], [7.81, 8.662, 6.811], [7.625, 8.585, 8.444], [7.257, 3.956, 11.955], [3.888, 5.405, 11.303], [6.519, 9.179, 9.713], [8.011, 5.58, 8.238], [2.859, 3.557, 5.776], [8.404, 7.239, 6.282], [7.906, 5.412, 12.213], [5.014, 1.647, 7.252], [9.283, 8.413, 10.082], [9.087, 3.143, 14.769], [6.356, 9.006, 6.179], [0.539, 3.223, 7.974], [4.599, 8.04, 7.978], [5.816, 3.31, 12.477], [8.461, 6.001, 10.77], [6.72, 6.234, 12.847], [5.016, 5.669, 5.928], [3.93, 6.607, 8.404], [7.214, 10.244, 10.793], [1.269, 7.391, 9.291], [2.447, 4.681, 11.708], [9.648, 1.973, 6.245], [4.716, 5.544, 7.506], [0.1, 0.031, 10.916], [10.43, 6.488, 8.962], [6.643, 5.344, 5.844], [5.637, 10.237, 8.768], [2.336, 6.854, 8.162], [2.965, 3.714, 7.388], [6.07, 1.26, 8.399], [6.105, 1.72, 12.354], [5.471, 7.208, 13.151], [10.417, 3.417, 6.455], [4.815, 8.59, 6.448], [7.391, 0.729, 12.077], [9.85, 0.458, 8.488], [8.734, 1.608, 11.819], [6.517, 9.764, 15.645], [0.519, 2.662, 11.451], [1.652, 7.257, 10.842], [3.967, 4.629, 5.182], [7.546, 1.38, 7.752], [0.984, 8.976, 9.054], [7.241, 9.175, 14.303], [3.644, 0.997, 6.664], [3.87, 9.921, 6.233], [9.304, 4.615, 6.225], [4.892, 4.123, 11.342], [1.226, 3.705, 5.473], [8.895, 6.863, 9.438], [9.876, 4.458, 14.504], [8.76, 9.914, 6.406], [3.258, 1.998, 5.417], [10.172, 9.753, 9.562], [8.458, 8.168, 14.66], [6.026, 2.373, 9.519], [9.177, 5.319, 13.185], [7.778, 10.497, 13.482], [2.073, 2.758, 8.34], [2.942, 9.23, 13.822], [3.545, 9.229, 21.877], [10.568, 1.97, 19.505], [8.555, 8.421, 19.991], [1.793, 8.115, 22.163], [3.538, 3.911, 18.193], [6.591, 0.262, 18.318], [1.812, 2.585, 20.132], [4.064, 8.395, 16.486], [6.733, 7.499, 17.569], [5.361, 2.834, 20.116], [1.447, 8.535, 19.743], [2.766, 8.43, 18.226], [3.642, 5.1, 19.707], [7.06, 3.358, 17.612], [10.543, 0.202, 23.266], [8.792, 4.3, 23.692], [5.291, 4.299, 23.699], [2.821, 5.534, 15.322], [8.795, 1.494, 23.641], [1.795, 9.554, 23.69], [2.637, 2.698, 15.562], [8.342, 5.454, 19.677], [5.753, 5.436, 19.482], [10.542, 9.23, 21.876], [8.792, 9.552, 23.692], [5.292, 6.742, 23.642], [3.544, 5.449, 23.268], [10.54, 1.452, 21.681], [3.545, 0.199, 23.268], [1.79, 6.744, 23.635], [8.702, 2.774, 20.122], [1.789, 1.495, 23.638], [5.661, 9.184, 17.388], [10.354, 5.536, 19.429], [1.728, 5.415, 19.937], [7.043, 0.2, 23.268], [3.545, 3.98, 21.877], [8.791, 2.864, 22.166], [10.254, 6.95, 18.073], [7.039, 3.981, 21.878], [3.545, 1.453, 21.686], [5.293, 9.55, 23.695], [2.931, 3.927, 14.183], [7.038, 6.703, 21.686], [3.66, 6.756, 18.586], [7.04, 9.231, 21.876], [9.105, 0.301, 19.558], [10.542, 6.702, 21.682], [8.792, 8.115, 22.166], [7.041, 5.449, 23.27], [10.221, 9.22, 18.807], [5.847, 8.616, 19.912], [10.103, 7.599, 15.875], [5.057, 3.74, 13.837], [2.897, 7.667, 15.026], [1.796, 4.302, 23.692], [3.544, 6.703, 21.684], [5.296, 1.493, 23.644], [1.547, 8.165, 16.559], [8.794, 6.741, 23.636], [7.048, 3.76, 19.447], [7.021, 6.996, 19.454], [10.544, 3.978, 21.876], [5.293, 8.113, 22.167], [1.794, 2.864, 22.164], [10.544, 5.45, 23.265], [4.847, 6.951, 14.578], [7.28, 10.322, 20.047], [10.499, 3.764, 18.432], [5.292, 2.862, 22.168], [7.041, 1.455, 21.684], [9.996, 5.548, 15.704], [2.408, 0.778, 14.429], [1.699, 4.305, 17.02], [0.892, 4.268, 13.859], [0.788, 0.491, 18.38], [3.957, 10.006, 18.394], [5.524, 5.204, 16.482], [1.275, 9.071, 12.439], [9.538, 9.232, 16.969], [3.634, 1.627, 19.217], [0.85, 7.514, 14.103], [6.268, 4.444, 9.433], [0.482, 0.646, 13.288], [0.649, 6.012, 12.4], [2.862, 2.335, 12.637], [8.386, 1.329, 16.404]]}, "run_times": ["melt and quench of 2 cells with the learned potential PET-MAD, 64 runs (160 atoms): 3,443 to 6,582 s each on 4 vCPUs (AMD EPYC, Intel Xeon).", "r²SCAN relaxation, 127 runs (160 atoms): 231 to 2,718 s each on 16 vCPUs (AMD EPYC, Intel Xeon).", "HSE06 single point, 4 runs (160 atoms): 812 to 946 s each on 16 vCPUs (Intel Xeon)."]}